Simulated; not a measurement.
{"material": "amorphous Si₆₈B₂₇Zr₅ oxynitride with 59% N", "nominal_atomic_percent": {"B": 11.06, "N": 34.82, "O": 24.2, "Si": 27.87, "Zr": 2.05}, "how_its_cells_were_made": "The learned potential PET-MAD-S 1.6 cooled 6 melts of about 101 atoms (starting temperature 3800 to 4400 K) at 100 to 120 K/ps, with its pressure corrected to DFT's, to 45% of their starting temperature, and then to 300 K in a few ps. VASP, in r²SCAN+rVV10 without spin, then relaxed each glass's atoms and volume at 0 K. Springs kept the hot anions from pairing. So fast a quench leaves more disorder than a real glass has, and the composition may really crystallise or unmix.", "caution": "Some of these results are doubtful; see the notes after them.", "cell": "Number 2 of 6. One cell's values scatter about the glass's.", "atoms_in_the_cell": {"B": 11, "N": 35, "O": 24, "Si": 28, "Zr": 2}, "structure": {"method": "A learned potential's quench, last relaxed in r²SCAN+rVV10 by our DFT code.", "cubic_cell_side_angstrom": 10.383, "positions_angstrom": {"B": [[8.26, 0.88, 3.51], [8.29, 6.47, 2.72], [7.37, 8.94, 2.83], [6.59, 4.99, 9.32], [5.73, 0.75, 10.18], [6.95, 1.2, 8.21], [6.98, 3.14, 3.22], [10.23, 5.32, 1.89], [7.75, 9.22, 8.6], [4.57, 2.16, 4.71], [2.87, 2.72, 0.56]], "N": [[7.96, 5.59, 6.24], [7.15, 7.93, 8.03], [4.82, 0.97, 3.87], [4.53, 2.17, 6.2], [1.02, 5.14, 2.68], [0.56, 6.45, 5.22], [3.38, 2.17, 1.8], [5.05, 9.84, 6.19], [7.05, 1.33, 0.19], [4.44, 3.39, 4.04], [6.24, 8.9, 3.75], [3.1, 4.7, 5.75], [7.78, 0.06, 7.78], [0.28, 3.76, 5.18], [0.94, 8.88, 3.66], [8.1, 10.05, 2.35], [9.79, 3.41, 8.89], [2.32, 8.22, 6.14], [7.97, 5.3, 8.92], [3.1, 0.06, 7.62], [9.78, 1.01, 3.84], [9.16, 5.48, 2.96], [1.7, 2.43, 10.15], [7.42, 0.55, 4.86], [5.56, 0.89, 8.73], [7.42, 7.42, 2.47], [3.7, 5.11, 2.52], [4.99, 0.11, 0.92], [5.48, 5.86, 9.19], [1.24, 4.93, 7.84], [1.69, 2.6, 7.3], [1.84, 7.49, 1.49], [6.1, 3.45, 2.07], [1.17, 0.79, 5.59], [5.48, 6.09, 4.35]], "O": [[5.66, 4.59, 6.48], [7.17, 3.87, 4.4], [2.81, 6.88, 3.86], [9.56, 7.24, 7.7], [8.4, 3.7, 0.79], [0.7, 0.51, 8.6], [6.25, 3.77, 9.83], [8.16, 9.35, 9.92], [7.81, 2.11, 2.94], [3.87, 3.95, 8.24], [4.76, 7.67, 1.95], [5.83, 8.34, 10.1], [7.19, 2.45, 7.71], [4.32, 7.85, 7.84], [9.23, 1.82, 6.3], [1.24, 7.88, 9.12], [1.27, 10.12, 0.91], [3.16, 9.77, 2.56], [9.52, 9.51, 5.77], [9.63, 1.05, 0.39], [3.38, 8.68, 10.25], [2.92, 6.03, 9.88], [10.12, 5.44, 0.53], [3.76, 3.81, 0.3]], "Si": [[3.99, 5.06, 4.26], [4.28, 3.8, 6.69], [2.3, 7.5, 10.23], [5.76, 7.36, 3.21], [9.13, 4.5, 9.99], [5.85, 10.24, 4.72], [1.73, 9.12, 2.12], [4.38, 3.54, 2.3], [1.61, 4.09, 6.37], [0.75, 0.88, 10.21], [3.66, 8.98, 6.83], [1.66, 0.88, 7.26], [6.62, 5.14, 5.29], [4.6, 0.79, 7.26], [4.06, 4.94, 9.5], [4.71, 8.82, 0.75], [0.11, 5.23, 4.18], [0.02, 2.01, 5.08], [2.38, 6.14, 2.42], [5.64, 7.53, 8.73], [4.11, 0.71, 2.31], [6.97, 2.96, 0.69], [1.65, 7.66, 4.72], [0.21, 10.08, 4.63], [1.1, 3.38, 8.71], [8.28, 0.19, 0.68], [8.12, 6.6, 7.63], [8.41, 0.28, 6.2]], "Zr": [[1.04, 6.93, 7.4], [8.61, 3.65, 7.18]]}}, "density": {"method": "The volume that VASP's r²SCAN+rVV10 gave after the learned potential's quench.", "known_error": "It was 4% from the measured density (root mean square) in 45 oxide glasses and dense films.", "g_per_cm3": 2.91}, "thermal_conductivity": {"method": "Calculated by the harmonic theory of Allen and Feldman, in r²SCAN+rVV10 without spin, by our plane-wave PAW DFT code. That relaxed the cell's atoms again at its volume, to 0.003 eV/Å, and found its force constants by perturbation theory, at 500 eV and Γ. They were interpolated to 4×4×4 wavevectors, with the long-ranged forces of the Born charges. A mode's diffusivity sums its couplings to the others by the heat flux, and we gave that sum's delta function a Gaussian's standard deviation of 1.9 meV, which is four spacings of the lower half of the modes. The modes have Bose–Einstein statistics, and the structure is frozen at every temperature. Anharmonicity, the long free paths of sound waves, any electrons' heat and a film's interfaces are left out.", "known_error": "It usually reads low, and it failed its check on films. For about 55 bulk oxide glasses at room temperature, it gave a median 0.8 of the measured value, and 0.65 to 1.1 for eight in ten. About a quarter of those were measured as diffusivities, which we multiplied by our own heat capacities. For 19 oxide and nitride films the median was 0.8 too, but that range was 0.5 to 1.6, and it predicted the changes between one laboratory's films no better than assuming none. In–Zn and In–Ga–Zn oxides read 0.45 to 0.75, and no oxide of Hf or Zr could be checked. Other temperatures are nearly unchecked, and the cold values can be much lower still, as Si₃N₄'s was at 100 K.", "at_300_k_w_per_m_k": 1.11, "along_x_y_and_z_at_300_k_w_per_m_k": [0.993, 1.12, 1.23], "by_temperature_w_per_m_k": {"100 K": 0.424, "150 K": 0.666, "200 K": 0.855, "250 K": 1.0, "300 K": 1.11, "400 K": 1.27, "500 K": 1.37, "600 K": 1.43}}, "dielectric_response": {"method": "Perturbation theory in r²SCAN+rVV10 by our DFT code, on a shifted 2×2×2 mesh, with the ions' part from the harmonic modes at Γ. One soft mode can dominate that part in a cell.", "known_error": "These weren't themselves checked against measurements. In 356 oxide cells both constants were a median 2% above those of a method in VASP, whose static constant erred by about 25% against measured oxides. That one was 1.6 to 1.8 times too high for five of nine films with much La or Zr, and only 0.4 to 0.6 of the four highest measured constants, those of Nb₂O₅, SrTa₂O₆, LaLuO₃ and a bismuth borate.", "electronic_dielectric_constant": 3.49, "static_dielectric_constant": 7.21, "mean_born_charges_e": {"B": 2.19, "N": -2.26, "O": -1.96, "Si": 3.33, "Zr": 4.4}}, "notes_on_the_results": {"caution": ["In this cell, as last relaxed in r²SCAN+rVV10 by our DFT code, boron has only two neighbours within 2 Å at 1 of 11 sites. The learned potential's fast quench often leaves such atoms, which a real glass needn't have. In r²SCAN+rVV10, cells with them typically have a harmonic mode at 1,800 to 2,100 cm⁻¹, which cells without them lack."]}, "run_times": ["r²SCAN+rVV10 relaxation, perturbation theory with a field and Allen–Feldman sums in our DFT code (100 atoms): 426 s on 16 vCPUs (AMD EPYC)."]}